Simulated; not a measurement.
{"formula": "Ge4Te3Se", "space_group": "R3m", "property": "surface energy and band edges", "of": {"face": "(0 1 -1 2)", "terminations": ["half a plane of Te, with 2 Ge at 0.31 Å beneath it as cut", "half a plane of Te, with 2 Ge at 1.92 Å beneath it as cut"]}, "method": {"name": "r²SCAN+rVV10 on a slab", "program": "dft"}, "notes": ["The cut leaves half of one plane on each side, and a face that ends in a whole plane can have very different values.", "The cut breaks 16.3 Ge–Te (2.79 to 3.19 Å) bonds per nm², for the two new faces together.", "The slab's two sides differ, so its energy and stress are their means, and any pair of numbers is in the order of the terminations.", "The slab is bare and stoichiometric. A learned potential (PET-OMat) chose its cut.", "The values leave out spin–orbit coupling.", "The remaining notes are on the crystal's structure and ground state.", "The ground state's two gaps alone don't show whether spin–orbit coupling has inverted the bands."], "caution": "Some of these results are doubtful; see the notes after them.", "values": {"mean_surface_energy_J_per_m2": null, "ionisation_energy_eV": null, "electron_affinity_eV": null}, "structure": {"cell": {"a": 8.236, "c": 10.785}, "sites": [["Ge", "3a", 0, 0, 0], ["Ge", "9b", 0.1575, 0.8425, 0.3335], ["Te", "9b", 0.1664, 0.8336, 0.802], ["Se", "3a", 0, 0, 0.4559]], "relaxed_in": "r²SCAN+rVV10", "starting_structure": "an ordered model of a disordered alloy, made by putting other elements into a structure from the Materials Project or the Crystallography Open Database and relaxing it with the learned potential PET-OMat", "slab": {"atoms": 80, "thickness_A": 21.5, "surface_cell": {"a": 8.24, "b": 11.92, "gamma": 90.0}}}, "ground_state": {"method": "r²SCAN+rVV10", "program": "dft", "energy_above_hull_meV_per_atom": 47, "magnetic_order": "none"}, "notes_on_the_results": {"notes": ["As cut, the slab has an electric field inside, from a polar cut or from charge that passes between its sides, and it wasn't relaxed. Another termination of this face needn't have one. Such a field tilts a slab's levels, and makes its energy depend on its thickness. So its figures are unreliable, and none is given as a value.", "The remaining notes are on the crystal's structure and ground state.", "In r²SCAN+rVV10, a gap as narrow as this crystal's is often half the real one, or less."], "on_the_method": {"known_error": "None applies, since it gives no value."}}, "run_times": {"this_property": ["The learned potential PET-OMat, first guess at the structure, which DFT may not use (8 atoms): 7 s on 4 vCPUs (Intel Xeon).", "The learned potential PET-OMat, screening and relaxations of candidate slabs, 5 runs (at most 128 atoms): from 37 s (1 face) to 2.8 min (12 faces) on 16 vCPUs, summing to 6.0 min.", "r²SCAN+rVV10 single point, 26 runs: from 9 s (16 atoms, 96 k-points) to 7.2 min (112 atoms, 24 k-points, cell with vacuum) on 16 vCPUs (AMD EPYC), summing to 34 min.", "r²SCAN+rVV10 single point, 5 runs: from 18 s (8 atoms, 150 k-points) to 31 s (24 atoms, 6 k-points, cell with vacuum) on 4 vCPUs (AMD EPYC), summing to 1.9 min.", "r²SCAN+rVV10 relaxation in a fixed cell, 4 runs (cell with vacuum): from 41 s (24 atoms, 12 k-points, 6 steps) to 5.4 min (112 atoms, 6 k-points, 6 steps) on 16 vCPUs (AMD EPYC), summing to 10 min.", "r²SCAN+rVV10 single point with band energies, 2 runs (cell with vacuum): 1.9 min (40 atoms, 20 k-points, bands at 29 k-points) and 7.0 min (112 atoms, 6 k-points, bands at 14 k-points) on 16 vCPUs (AMD EPYC).", "r²SCAN+rVV10 single point with band energies, 2 runs (8 atoms, bands at 1 k-point): 8 s (108 k-points) and 9 s (80 k-points) on 4 vCPUs (AMD EPYC).", "HSE06 single point with band energies (8 atoms, 80 k-points, bands at 4 k-points): 32 s on 16 vCPUs (AMD EPYC).", "HSE06 single point (24 atoms, 6 k-points, cell with vacuum): 9.0 min on 16 vCPUs (AMD EPYC).", "HSE06 single point (80 atoms, 2 k-points, cell with vacuum): 37 min on 32 vCPUs (Intel Xeon).", "Together these used 38 vCPU-hours.", "These runs were for 8 cuts of its faces together."]}}